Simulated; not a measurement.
{"property": "formation energy and charge levels of a defect in a 2D semiconductor or insulator", "host": "monolayer WSSe (Janus 2H)", "formula": "WSSe", "defect": "an adatom of Cu on the Se face", "symbol": "Cu_ad", "series": ["Adatoms on the Se face, in monolayer WSSe, with what is put in changing", "Monolayers with Cu as an adatom, with the host changing"], "method": "Plane-wave PAW DFT in our DFT code, on a free-standing monolayer that repeats only in its plane, with no symmetry and no vibrations. r²SCAN+rVV10 made 75 rough relaxations in a cell of 48 sites at one k-point, from different sites, remade bonds, random moves and net spins, and from the lowest neutral shapes among 120 relaxations in a learned potential. The search had no starts from the learned potential PET-MAD. In 3,051 other cases its starts gave a neutral form over 0.1 eV (4% of a typical gap) below the other first starts' in 1.0%, and such a form of another defect in 2.4%. That test covered only neutral states. r²SCAN+rVV10 relaxed the lowest few at each charge in the main cell of 108 sites at Γ, and HSE06, which has no dispersion here, relaxed the lowest few of those, and each charge's shape at the next. r²SCAN+rVV10 also tried HSE06's lowest. rev-vdW-DF2 relaxed only r²SCAN+rVV10's lowest, or failing that HSE06's. Each of these three functionals has its own lattice, which is held. Forces were brought under 0.025 eV/Å. The charges from −2 to +2 were tried. The screened hybrid is a single point on HSE06's structure. It is r²SCAN with a share of exact exchange that follows the sheet's calculated screening, from 7% at short range to 100% at long range. Spin–orbit coupling is only in the values that name it, which are single points with any moment along the normal. Each listed charge's lowest state in the main cell was tested by our DFT code's search for lower electronic states. A charged cell is corrected to a lone defect by our own form of the dielectric-slab correction (after Komsa and others, Phys. Rev. X 4, 031044), with r²SCAN+rVV10's static polarisabilities and the far atoms' potentials.", "lab_check_and_known_error": "This kind missed its lab check for levels, sites and ionisation energies, and passed it for the type of doping. The levels were measured by tunnelling in Mo and W dichalcogenides on substrates, while these sheets are free, and are themselves uncertain by 0.1 to 0.35 eV. With spin–orbit shifts added, HSE06's one-electron levels missed 21 measured depths by 0.30 eV on average (14% of the gap, against a mark of 10%), mostly by being shallower, and ordered 87% of clearly different pairs rightly. Its charge transition levels missed 12 by 0.29 eV (15%), the screened hybrid's by 0.27 (14%), and both ordered only 55% rightly. HSE06 had the measured type of doping in 24 of 26 cases, and the site, shape or spin in 10 of 14, some of them measured on thicker crystals, and two hosts' ionisation energies missed by 3% on average. Before doubtful measurements were set aside those were 25 of 29, 10 of 15 and, for three hosts, 6%. No formation energy was checked against a measurement. In r²SCAN+rVV10, and mostly in Mo and W dichalcogenides, a cell about twice as large moved formation energies and levels by 0.02 eV on average (under 1% of the mean energy or gap), though a shallow carrier's can move by 0.2. In that functional VASP repeated 49 formation energies to 0.02 eV on average (0.7% of their mean size), and 99 levels to under 0.01 eV (0.3% of the gap). In 59 cases from across this kind, a search with three times the starts found an HSE06 state that was over 0.1 eV lower (4% of a typical gap) at 10 of 195 charges, by up to 0.85 eV, though at none in a Mo or W dichalcogenide.", "definitions": "A defect counts as named while its guests stay near their sites and no other atom leaves its own by most of a bond. Other defects of the same atoms, such as swaps, weren't searched in full. Charge transition levels are thermodynamic, between the lowest shapes and spins found at each charge, and include the weakly screened energy of charging a sheet in vacuum. Of the band gaps, only the screened hybrid's and G₀W₀'s have that energy too, so a level just beyond another method's edge (a negative depth) can be inside a free sheet's gap. The screened hybrid's depths can be a few tenths of an eV too large, as its gap is mostly wider than G₀W₀'s and lacks spin–orbit coupling. A substrate or a dielectric would narrow the gap, and make donors and acceptors shallower. A carrier spreads over the cell if its mean weight on the outer half of the atoms is over 60% of that on all. A charge that is only such a carrier isn't counted, and a method that doesn't hold a charge has no value for its levels. A defect that is positive at mid-gap acts as a donor, and one that is negative as an acceptor, while a neutral one may still be a deep trap. There two charges are given where a level lies within 0.1 eV, and a neutral defect's spread carrier counts as given up. The screening length is 2π times the in-plane polarisability. One-electron levels are Kohn–Sham eigenvalues above that method's valence band, aligned by the far atoms with no charge correction. They're among the ten bands on either side of the last filled one, less those that spread over the cell. Without spin or spin–orbit coupling each holds two electrons. HSE06's solid reservoirs have r²SCAN+rVV10's cells, which are scaled to its own minimum unless they hold layers, chains or molecules. In a limit that is rich in one of the host's elements, the monolayer sets the other's, and no further compound is considered. A method in which the monolayer is unstable against its elements has no such limits. Heights count from the bent sheet, and nearest atoms are in Å from the defect's middle, with z along the normal. Moments are Hirshfeld's. A small v is a vacancy.", "notes": ["Cu_ad(0) ended with other moments in r²SCAN+rVV10 with spin–orbit coupling than it started with.", "At the charge +2, r²SCAN+rVV10 didn't hold a further hole at the defect.", "At the charge -2, r²SCAN+rVV10 didn't hold a further electron at the defect.", "In HSE06 the charge -1 is stable over less than 0.15 eV, which is within the method's error."], "host_values": {"vacuum": "Energies count from the mean of the two faces' vacuum levels. In HSE06 that of the S face, at positive z, lies 0.74 eV above the Se face's.", "lattice_constants_Å": {"HSE06": [3.222], "r²SCAN+rVV10": [3.234], "rev-vdW-DF2": [3.238]}, "bonds_in_HSE06_Å": {"W–S": [2.41], "W–Se": [2.52]}, "band_gap_eV": {"HSE06": 2.24, "screened hybrid": 2.76, "r²SCAN+rVV10": 1.85, "rev-vdW-DF2": 1.74, "r²SCAN+rVV10 with spin–orbit coupling": 1.58, "G₀W₀ from r²SCAN, on HSE06's structure": 2.54}, "valence_band_from_the_vacuum_eV": {"HSE06": -5.82, "screened hybrid": -6.12, "r²SCAN+rVV10": -5.67, "rev-vdW-DF2": -5.64, "r²SCAN+rVV10 with spin–orbit coupling": -5.43}, "static_screening_length_in_r²SCAN+rVV10_Å": 41.2, "formation_energy_eV_per_formula_unit": {"HSE06": -2.31, "r²SCAN+rVV10": -2.05, "rev-vdW-DF2": -1.95}}, "formation_energy_when_neutral_eV": {"from fcc Cu": {"HSE06": 2.57, "r²SCAN+rVV10": 2.9, "rev-vdW-DF2": 2.65}}, "energy_released_as_the_free_neutral_atom_joins_the_sheet_eV": {"HSE06": 0.51, "r²SCAN+rVV10": 1.24, "rev-vdW-DF2": 0.94}, "charge_with_the_Fermi_level_at_mid_gap": {"HSE06": "+1 or 0", "screened hybrid": "+1 or 0", "r²SCAN+rVV10": "+1 or 0", "rev-vdW-DF2": "0"}, "charges_stable_within_the_gap": {"HSE06": [1, 0, -1], "screened hybrid": [1, 0, -1]}, "charge_transition_levels": [{"transition": "(+1/0)", "from_the_vacuum_eV": {"HSE06": -4.68, "screened hybrid": -4.74, "r²SCAN+rVV10": -4.8, "rev-vdW-DF2": -5.01, "r²SCAN+rVV10 with spin–orbit coupling": -4.8}, "above_the_valence_band_eV": {"HSE06": 1.13, "screened hybrid": 1.37, "r²SCAN+rVV10": 0.87, "rev-vdW-DF2": 0.63, "r²SCAN+rVV10 with spin–orbit coupling": 0.62}, "below_the_conduction_band_eV": {"HSE06": 1.11, "screened hybrid": 1.39, "r²SCAN+rVV10": 0.98, "rev-vdW-DF2": 1.12, "r²SCAN+rVV10 with spin–orbit coupling": 0.96}}, {"transition": "(0/-1)", "from_the_vacuum_eV": {"HSE06": -3.62, "screened hybrid": -3.63, "r²SCAN+rVV10": -3.69, "rev-vdW-DF2": -4.02, "r²SCAN+rVV10 with spin–orbit coupling": -3.7}, "above_the_valence_band_eV": {"HSE06": 2.2, "screened hybrid": 2.48, "r²SCAN+rVV10": 1.98, "rev-vdW-DF2": 1.62, "r²SCAN+rVV10 with spin–orbit coupling": 1.73}, "below_the_conduction_band_eV": {"HSE06": 0.04, "screened hybrid": 0.28, "r²SCAN+rVV10": -0.13, "rev-vdW-DF2": 0.13, "r²SCAN+rVV10 with spin–orbit coupling": -0.15}}], "agreement_of_the_methods": "HSE06, r²SCAN+rVV10 and rev-vdW-DF2 agree on the sign of the formation energy from the elements, and span 0.33 eV, or 11% of the largest. HSE06, screened hybrid, r²SCAN+rVV10 and rev-vdW-DF2 agree on its charge at mid-gap, though a level lies close to there. From the vacuum, the 4 functionals' (+1/0) levels span 0.33 eV, or 15% of HSE06's gap. From the vacuum, the 4 functionals' (0/-1) levels span 0.40 eV, or 18% of HSE06's gap.", "states": [{"charge": 1, "method": "HSE06", "net_spin_μB": 0, "structure": "One Cu lies 1.32 Å beyond the sheet's outer plane of atoms, in line with a site of W along the normal, with 3 Se at 2.36 Å and 1 W at 2.97 Å.", "Bader_charges_e": ["Cu +0.50"], "one_electron_levels_in_the_gap_eV": {"HSE06": ["1.70: empty, 36% on Cu, 35% on W, 20% on Se, 9% on S"], "r²SCAN+rVV10 with spin–orbit coupling": ["1.08 (×2): empty", "1.58 (×2): empty"]}, "charge_correction_eV": 0.84, "nearest_atoms": ["Cu 0.00 0.00 -2.97", "Se 1.70 -0.98 -1.66", "Se 0.00 1.96 -1.66", "Se -1.70 -0.98 -1.66", "W 0.00 0.00 0.00"]}, {"charge": 0, "method": "HSE06", "net_spin_μB": 1, "structure": "One Cu lies 1.68 Å beyond the sheet's outer plane of atoms, in line with a site of W along the normal, with 3 Se at 2.51 Å and 1 W at 3.35 Å.", "largest_moments_μB": ["Cu 0.44", "W 0.11"], "Bader_charges_e": ["Cu +0.20"], "one_electron_levels_in_the_gap_eV": {"HSE06": ["1.34: up, filled, 43% on Cu, 30% on W, 20% on Se, 7% on S", "2.06: down, empty, 39% on W, 26% on Cu, 23% on Se, 11% on S"], "r²SCAN+rVV10 with spin–orbit coupling": ["0.96: filled", "1.47: empty"]}, "nearest_atoms": ["Cu 0.00 0.00 -3.31", "Se 0.00 1.89 -1.66", "Se 1.64 -0.94 -1.66", "Se -1.64 -0.94 -1.66", "W 0.00 0.00 0.04"], "next_states_found": [{"higher_by_eV": {"HSE06": 0.02}, "net_spin_μB": 1, "structure": "One Cu lies 1.84 Å beyond the sheet's outer plane of atoms, in a hollow, with 3 Se at 2.61 Å."}]}, {"charge": -1, "method": "HSE06", "net_spin_μB": 0, "structure": "One Cu lies 1.92 Å beyond the sheet's outer plane of atoms, in a hollow, with 3 Se at 2.63 Å.", "Bader_charges_e": ["Cu -0.03"], "one_electron_levels_in_the_gap_eV": {"HSE06": ["1.63: filled, 35% on Cu, 34% on W, 22% on Se, 10% on S"], "r²SCAN+rVV10 with spin–orbit coupling": ["1.15 (×2): filled"]}, "charge_correction_eV": 0.81, "nearest_atoms": ["Cu 0.00 0.00 -3.57", "Se -1.60 0.92 -1.71", "Se 1.61 0.93 -1.71", "Se 0.00 -1.85 -1.71", "W 0.00 1.84 0.01", "W -1.59 -0.92 0.01", "W 1.60 -0.92 0.01"], "next_states_found": [{"higher_by_eV": {"HSE06": 0.08}, "net_spin_μB": 0, "structure": "One Cu lies 1.88 Å beyond the sheet's outer plane of atoms, in line with a site of W along the normal, with 3 Se at 2.60 Å."}]}], "lowest_neutral_shapes_of_the_search": [{"method": "r²SCAN+rVV10, roughly, in the small cell", "above_the_lowest_eV": 0.0, "net_spin_μB": 1, "structure": "One Cu lies 1.41 Å beyond the sheet's outer plane of atoms, in line with a site of W along the normal, with 3 Se at 2.37 Å and 1 W at 3.07 Å."}, {"method": "r²SCAN+rVV10, roughly, in the small cell", "above_the_lowest_eV": 0.11, "net_spin_μB": 1, "structure": "One Cu lies 1.65 Å beyond the sheet's outer plane of atoms, in a hollow, with 3 Se at 2.48 Å."}], "run_times": ["r²SCAN+rVV10 single point in our DFT code (48 atoms): 16 s on 4 vCPUs (AMD EPYC).", "r²SCAN+rVV10 rough relaxations of the search, up to eight in turn, in our DFT code, 14 runs (49 atoms): 258 to 4,674 s each on 4 vCPUs (AMD EPYC 9755).", "relaxations with a learned potential, and not DFT (49 atoms): 7 s on one shared H100.", "r²SCAN+rVV10 single point in our DFT code, 5 runs (108 to 109 atoms): 33 to 160 s each on 16 vCPUs (AMD EPYC, AMD EPYC 9755).", "r²SCAN+rVV10 relaxation in our DFT code, 11 runs (109 atoms): 124 to 655 s each on 16 vCPUs (AMD EPYC 9755).", "HSE06 single point in our DFT code (108 atoms): 14 s on one H200.", "HSE06 relaxation in our DFT code, 8 runs (109 atoms): 15 to 22 s each on one H100.", "HSE06 search for a lower electronic state in our DFT code, 5 runs (109 atoms): 33 to 58 s each on one H100.", "r²SCAN+rVV10 search for a lower electronic state in our DFT code, 4 runs (109 atoms): 471 to 848 s each on 16 vCPUs (AMD EPYC 9755).", "screened hybrid single point in our DFT code (108 atoms): 34 s on one H200.", "screened hybrid single point with a search for a lower electronic state in our DFT code, 3 runs (109 atoms): 37 to 78 s each on one H100.", "rev-vdW-DF2 single point in our DFT code (108 atoms): 26 s on 16 vCPUs (AMD EPYC).", "rev-vdW-DF2 relaxation with a search for a lower electronic state in our DFT code, 3 runs (109 atoms): 134 to 354 s each on 16 vCPUs (AMD EPYC 9755).", "r²SCAN+rVV10 spin–orbit single point in our DFT code (108 atoms): 15 s on one H200.", "r²SCAN+rVV10 spin–orbit single point with a search for a lower electronic state in our DFT code, 3 runs (109 atoms): 21 to 36 s each on one H100."]}